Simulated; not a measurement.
{"formula": "LaTa4O12", "space_group": "Im-3m", "property": "electric field gradients and quadrupole couplings", "method": {"name": "r²SCAN", "program": "dft", "known_error": "In our tests on 74 crystals, none a known magnet or with a U, 83 quadrupole couplings lay typically 10% from the measured ones, but small ones can be far off, and in four salts with nearly degenerate d orbitals Fe's Mössbauer splittings were mostly 1.6 to 3 times too large."}, "notes": ["The gradients are for atoms at rest. Vzz is the tensor's principal value of largest size. A coupling is the size of eQVzz/h, for the isotope's tabulated quadrupole moment Q (Stone, IAEA, INDC(NDS)-0833, 2021).", "Spin–orbit coupling is left out, which can move the gradients at and beside Ta. In our tests it moved some heavy elements' by next to nothing, and Bi's in Bi₂Se₃ by over half.", "The gradients are those of the magnetic state, whose order, uneven filling of the orbitals or slight distortion can give a site a gradient or an asymmetry that the structure's symmetry forbids. Where it makes a site's atoms differ, the largest is given. An NQR line leaves out the hyperfine field of that order, which would split it.", "The remaining notes are on the crystal's structure and ground state.", "Without a U, r²SCAN can turn an insulating oxide or halide with moments into a metal.", "r²SCAN can give a metal moments that are too large, or that the real one lacks, and can choose the wrong order."], "caution": "Some of these results are doubtful; see the notes after them.", "values": {"sites": {"La": {"Vzz_1e21_V_per_m2": 0.0}, "Ta": {"Vzz_1e21_V_per_m2": -17.2, "asymmetry": 0.0, "isotope": "181Ta", "quadrupole_coupling_size_MHz": 1315, "highest_NQR_line_MHz": 282}, "O": {"Vzz_1e21_V_per_m2": -0.88, "asymmetry": 0.23, "Vzz_axis": "along ⟨110⟩", "isotope": "17O", "quadrupole_coupling_size_MHz": 0.544, "highest_NQR_line_MHz": 0.161}}}, "structure": {"cell": {"a": 7.881}, "sites": [["La", "2a", 0, 0, 0], ["Ta", "8c", 0.25, 0.25, 0.25], ["O", "24h", 0, 0.2403, 0.2403]], "relaxed_in": "r²SCAN", "starting_structure": "a calculated one from the Alexandria database"}, "ground_state": {"method": "r²SCAN", "program": "dft", "energy_above_hull_meV_per_atom": 104, "magnetic_order": "ferromagnetic", "kind_of_order_is_decided_in_this_method": false}, "notes_on_the_results": {"notes": ["By Löwdin's projections, O's p orbital along the axis of Vzz holds 1.66 electrons, and the two across it 1.63 each on average. These counts move charge from anions to cations, so they compare only between sites with like neighbours, and to about 0.03 electron. In our tests an imbalance of under 0.2 electron followed the gradient poorly.", "At Ta, a coarser mesh of k-points may change the gradient by up to a quarter, or by 0.04 × 10²¹ V/m² where it is small.", "The remaining notes are on the crystal's structure and ground state.", "The magnetic order is undecided, since the lowest states are too close to rank with confidence."]}, "run_times": {"this_property": ["r²SCAN single point with electric field gradients, 2 runs (17 atoms, spin-polarised): 19 s (8×8×8 k-mesh) and 31 s (10×10×10 k-mesh) on 16 vCPUs (AMD EPYC).", "r²SCAN single point (17 atoms, 10×10×10 k-mesh, spin-polarised): 32 s on 16 vCPUs (AMD EPYC).", "Together these used 22 vCPU-minutes."]}}